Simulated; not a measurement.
{"formula": "Eu3Zn2Sb3O14", "space_group": "R-3m", "property": "magnetic ground state among collinear orders", "method": {"name": "r²SCAN", "program": "dft", "known_error": "On compounds whose moments are Eu's in our tests, it told rightly whether a magnet has a net moment or is an antiferromagnet in 40 of 65, gave a net moment to 25 of the 51 antiferromagnets, and gave moments to all 6 that have no magnetic order. Its competing phases and elements may have used any of our builds. Put on one zero, their energies agreed within 0.13 meV per atom in nine of ten, but about one magnetic run in fifty ended in another state."}, "notes": ["The moments are spins alone, and a site's is that within a sphere whose radius is about 0.4 of its atom's shortest bond.", "A label such as O1 counts that element's sites, in the structure's order.", "The values with spin–orbit coupling rest on a further run, with no atom moved and the spins started along c. All the others leave it out.", "r²SCAN puts Eu's filled 4f levels too high, which narrows the gap of a compound of divalent Eu or closes it, and its volume can be 5% too small. It also binds trivalent Eu too weakly, by about 0.6 eV for each Eu atom beyond its usual error, in our test against measurement.", "Beside the open 4f shell of trivalent Ce, Eu or Yb, the gap in r²SCAN usually opens at the 4f levels, and was 4 to 8 times too narrow in our tests on five oxides."], "caution": "Some of these results are doubtful; see the notes after them.", "structure": {"cell": {"a": 7.431, "c": 17.205}, "sites": [["Eu", "9d", 0.5, 0, 0.5], ["Zn", "3a", 0, 0, 0], ["Zn", "3b", 0, 0, 0.5], ["Sb", "9e", 0.5, 0, 0], ["O", "6c", 0, 0, 0.1111], ["O", "18h", 0.132, 0.868, 0.6878], ["O", "18h", 0.1469, 0.8531, 0.445]], "relaxed_in": "r²SCAN", "starting_structure": "a guess, made by putting other elements into another crystal's structure, and relaxing or resizing it with learned potentials"}, "values": {"magnetic_order": "ferromagnetic", "kind_of_order_is_decided_in_this_method": false, "net_moment_μB_per_formula_unit": 18.0, "magnetisation_T": 0.76, "site_moments_μB": {"Eu": 6.0, "O1": -0.09, "O3": -0.05}, "with_spin_orbit": {"sizes_of_spin_moments_μB": {"Eu": 5.97}, "net_spin_moment_μB_per_formula_unit": 17.93}, "without_it_on_the_same_k_points": {"sizes_of_spin_moments_μB": {"Eu": 6.0}, "net_spin_moment_μB_per_formula_unit": 18.0}, "list_of_orders": [{"order": "spins opposed in none of the Eu–Eu pairs at 3.72 Å, all at 6.12 Å and none at 6.44 Å", "energy_meV_per_magnetic_atom": -0.5}, {"order": "parallel spins", "energy_meV_per_magnetic_atom": 0}, {"order": "spins opposed in 1/3 of the Eu–Eu pairs at 3.72 Å, 1/3 at 6.12 Å and 2/3 at 6.44 Å", "energy_meV_per_magnetic_atom": 1.9}, {"order": "spins opposed in 2/3 of the Eu–Eu pairs at 3.72 Å, 1/3 at 6.12 Å and 2/3 at 6.44 Å", "energy_meV_per_magnetic_atom": 3.6}]}, "ground_state": {"method": "r²SCAN", "program": "dft", "energy_above_hull_meV_per_atom": 0}, "notes_on_the_results": {"notes": ["By their coarse meshes of k-points, the list's energies can be several meV off.", "Its Eu has a moment of about 6 μB, which marks it as trivalent, or nearly so. The real trivalent ion has no moment in its ground state, since its orbital moment, which is left out here, cancels its spin. r²SCAN also puts its one empty majority-spin 4f level at or just above the Fermi level, which closes any real gap or makes it far too narrow.", "The magnetic order is undecided, since the lowest states are too close to rank with confidence. One of them has opposed spins and no net moment, and the values are for another.", "No state is clearly lower than this one, of those found from seven collinear starts. The list's distances and energies, per Eu, are from rougher runs with fewer k-points, on the structure relaxed from parallel spins. With the full k-points, and relaxed only where that promised a gain, the best other state lies 0.5 meV per Eu lower. That is so slight that parallel spins are shown by convention. The gap depends on the order: in r²SCAN and on the same k-points, another state, with opposed spins and no net moment, has a gap that is 0.10 eV wider. The list leaves out further states, from +3.6 up."]}}